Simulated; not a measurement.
{"step": "Al(CH3CH(CH2)CH3)2(CH3)* → Al(CH3CH(CH2)CH3)2* + CH3*", "abbreviations": {"CH3CH(CH2)CH3": "isobutyl, C4H9"}, "face": "D0₂₃-ZrAl₃(110)", "about": "Part of a network of reactions for the thermal atomic layer deposition of ZrAl3 on itself. The slab was cut from the crystal at rev-vdW-DF2's lattice (a = 4.007, c = 17.296 Å), and is 8.6 Å thick, with its lowest 57% of atoms held and Al outermost. In rev-vdW-DF2 it had the lowest surface energy of 26 endings of 5 low-index faces that aren't polar, each in its smallest cell, at chemical potentials midway between those of the film's equilibria with its two neighbouring solids. In rev-vdW-DF2's tests of this slab with Cl, CO and an adatom, a finer k-mesh than the energies' moved an energy of adsorption by up to 0.03 eV (1.9%), a wider cell (where the site was the same) by 0.01 eV (0.7%), and more held layers by 0.05 eV (3.6%), where the percentages are of those energies' mean size. The film is taken to be this form of the crystal, though it may grow in another, or be amorphous.", "method": "Plane-wave PAW DFT in our DFT code. rev-vdW-DF2 made the structures and vibrations, from starts that learned potentials proposed, and r²SCAN+rVV10, optB88-vdW and RPBE are single points on those structures. optB88-vdW is close kin to rev-vdW-DF2, so their agreement shows little, and RPBE has no dispersion, so it binds large fragments too weakly. A star marks what is adsorbed. Each fragment is alone in its cell on a clean face, where a film that grows is crowded and rough. Energies are electronic, with no zero-point energy unless they say so. The slab is Al110Zr30, with its lowest 80 atoms held, in a cell of 2.45 nm² by 27.5 Å, with a dipole correction. Its k-mesh is 2×2 shifted for structures and 2×2 shifted for energies, which are extrapolated from a Gaussian smearing of 0.2 eV. Each energy had a search for lower electronic states. rev-vdW-DF2's also tested for a magnet, and the other methods have spin only where it found one. Wavenumbers are with the slab held still, so by the reduced mass the stretch of a bond to one of its atoms is too low, by up to about half where that atom is much the lighter. Reactants and products are each at their lowest found, and apart, from runs that aren't among those timed here. Free molecules and solids were relaxed in rev-vdW-DF2 too, in cells and meshes of their own, and each method has one cutoff for them and the slab. Atoms count as bonded within 1.22 times the sum of their covalent radii plus 0.1 Å, and hollows of different stacking aren't told apart.", "search": "The learned potential PET-MAD began 18 scans and 40 guesses with the bonds half made, and refined the lowest, which it also tried at 24 other places. Another learned potential climbed from 32 copies of the lowest tops. DFT tried 4 of the lowest paths, and a lower one may exist. Moves between sites and conformers are taken to be faster than the step. One calculator jumped between all these structures, which is the likely cause of any warning on its trajectory's energy.", "known_errors": ["Against 15 barriers of small molecules on Ru, Rh, Ir and NiAl, derived from measurements (three are those of functionals that match molecular beams, one of them RPBE), the mean absolute error was 0.41 eV (46% of the mean size) in rev-vdW-DF2, 0.50 (55%) in r²SCAN+rVV10, 0.35 (39%) in optB88-vdW and 0.16 (18%) in RPBE. On average rev-vdW-DF2 put the 7 from the gas 0.56 eV (77%) too low, the 5 splittings on the surface 0.29 eV (31%) too low and the 3 recombinations 0.28 eV (22%) too high. In rev-vdW-DF2, 29 differences between them of over 0.2 eV (0.87 on average) were 58% off, and 86% had the right sign. So rev-vdW-DF2 missed our pass mark (0.2 eV and 25%, with differences under 50% off and 85% right in sign). RPBE met it. Trends between faces are barely tested. No measured case had a halogen, a precursor or a large ligand, or was on Mo or a silicide.", "In all 26 whole reactions that were checked against tabulated enthalpies (of metal halides, carbonyls and RuO₄), all four methods put the way from the gaseous precursor to the film too far uphill, by a mean 1.6 to 1.9 eV a molecule (47% to 57% of the mean size). Their spread doesn't show this error, and how it's shared among the steps is unknown.", "A random 162 steps were searched again on PET-MAD alone, about three times as hard and from another seed. In rev-vdW-DF2 its top was over 0.1 eV lower (about 14% of a typical barrier) in 24, and that much higher in 11. Only 10 of the lower ones were converged saddles that lead to the products, and those were at most 0.5 eV lower.", "As a test of the program alone, VASP made r²SCAN+rVV10 single points on the same structures for 1099 steps of smaller fragments without spin. Its barriers differed from our DFT code's by a mean 0.004 eV (0.6% of their mean size), and by at most 0.03."], "outcome": "The top is a saddle that was converged on DFT's forces, with a negative curvature along its mode. DFT relaxations from its two sides gave the structures before and after it. Those could stop at 0.05 eV/Å, so either may be a shelf and no true minimum.", "top_above_the_reactants_eV": {"rev-vdW-DF2": 0.02, "r²SCAN+rVV10": 0.06, "optB88-vdW": 0.02, "RPBE": -0.02, "range": "0.08 eV, of values near zero (0.04 eV without RPBE)"}, "top_above_the_free_molecule_eV": {"rev-vdW-DF2": -1.42, "r²SCAN+rVV10": -1.56, "optB88-vdW": -1.44, "RPBE": 0.0, "range": "1.56 eV, 141% of their mean size (0.14 eV without RPBE)", "signs": "too near zero to tell"}, "reaction_energy_eV": {"rev-vdW-DF2": -0.1, "r²SCAN+rVV10": 0.01, "optB88-vdW": -0.1, "RPBE": -0.23, "range": "0.24 eV, 218% of their mean size (0.11 eV without RPBE)", "signs": "too near zero to tell"}, "rates": {"about": "By transition-state theory, at kT/h over the highest in free energy of the top and the two sides, with no tunnelling, diffusion or count of equivalent paths. Where two fragments meet, a constant is per site, and is to be multiplied by both coverages. The adsorbate's atoms vibrate harmonically on a rigid slab, with imaginary modes and those under 50 cm⁻¹ raised to that, which understates the entropy of what is loosely bound.", "°C": [200, 300, 400], "forward": {"rev-vdW-DF2_zero_point_change_to_the_top_eV": -0.01, "rev-vdW-DF2_prefactor_over_the_top_at_300_°C_per_s": "5.5e+12", "log10_rate_constant_per_s": {"rev-vdW-DF2": [12.6, 12.6, 12.7], "r²SCAN+rVV10": [12.1, 12.3, 12.3], "optB88-vdW": [12.6, 12.7, 12.7], "RPBE": [13.0, 13.0, 12.9], "range": [0.9, 0.7, 0.6], "range_without_RPBE": [0.5, 0.4, 0.4]}}, "backward": {"rev-vdW-DF2_zero_point_change_to_the_top_eV": 0.01, "rev-vdW-DF2_prefactor_over_the_top_at_300_°C_per_s": "3.4e+11", "log10_rate_constant_per_s": {"rev-vdW-DF2": [10.1, 10.3, 10.5], "r²SCAN+rVV10": [10.9, 11.0, 11.1], "optB88-vdW": [10.1, 10.4, 10.5], "RPBE": [9.2, 9.6, 9.8], "range": [1.7, 1.4, 1.3], "range_without_RPBE": [0.8, 0.7, 0.6]}}, "from_the_gas": {"about": "Of an ideal gas that is trapped at every collision, and then either leaves or takes this step, on 15 sites a nm².", "collisions_per_site_and_s_at_10_Pa": [6500.0, 5900.0, 5400.0], "log10_chance_per_collision": {"rev-vdW-DF2": [0.0, 0.0, 0.0], "r²SCAN+rVV10": [0.0, 0.0, 0.0], "optB88-vdW": [0.0, 0.0, 0.0], "RPBE": [-7.6, -7.4, -7.3], "range": [7.6, 7.4, 7.3], "range_without_RPBE": [0.0, 0.0, 0.0]}}}, "in_rev-vdW-DF2": {"apart": {"Al(CH3CH(CH2)CH3)2(CH3)*": "Al to 2 Al and 1 Zr; C to 1 Al (×2)", "Al(CH3CH(CH2)CH3)2*": "Al to 3 Al and 1 Zr; C to 1 Al", "CH3*": "C to 1 Al"}, "along_the_path": {"before": {"eV_against_the_top_on_the_structures_mesh": -0.01, "parting_Al1–C28_Å": 2.35, "bonded": "Al to 2 Al and 1 Zr; C to 1 Al (×2)"}, "top": {"eV_against_the_top_on_the_structures_mesh": 0.0, "parting_Al1–C28_Å": 2.65, "bonded": "Al to 2 Al and 1 Zr; C to 1 Al (×2)"}, "after": {"eV_against_the_top_on_the_structures_mesh": -0.02, "parting_Al1–C28_Å": 3.26, "bonded": "Al to 3 Al and 1 Zr; C to 1 Al (×2)"}}, "at_the_top": {"bonds_to_the_slab_Å": {"Al1–Al(s)": [2.67, 2.72], "Al1–Zr(s)": [2.92], "C2–Al(s)": [2.38], "C28–Al(s)": [2.06]}, "own_bonds_Å": {"Al1–C2": 2.13, "C2–C5": 1.54, "C5–C7": 1.53, "C5–C11": 1.53, "Al1–C15": 2.0, "C15–C18": 1.53, "C18–C20": 1.53, "C18–C24": 1.53}, "bader_charge_e": -1.1, "bader_charges_e": {"Al1": 1.23, "C2": -0.8, "C5": 0.09, "C7": 0.03, "C11": 0.01, "C15": -0.65, "C18": 0.08, "C20": 0.03, "C24": 0.01, "C28": -0.76}, "work_function_eV": {"clean": 4.21, "with_it": 3.99}, "d_band_centre_of_the_bonded_atoms_when_clean_eV": 1.24, "largest_move_of_a_slab_atom_Å": 0.17, "wavenumbers_cm-1": "40i 35 43 50 60 75 86 94 110 125 154 159 170 217 223 236 241 243 263 271 304 351 362 381 394 416 421 511 526 566 614 634 653 804 808 889 901 931 931 939 941 982 993 1048 1050 1142 1145 1155 1164 1174 1186 1188 1278 1290 1298 1305 1336 1344 1349 1362 1370 1381 1394 1400 1423 1430 1433 1437 1444 1447 1448 1452 2750 2758 2841 2884 2895 2897 2915 2917 2924 2925 2927 2955 2981 2982 2987 2990 2994 2996 2999 3005 3010", "structure_Å": "Al1 0.00 0.00 1.45; C2 1.95 0.01 2.32; H3 1.73 -1.06 2.54; H4 2.96 -0.11 1.86; C5 2.19 0.79 3.62; H6 1.22 0.98 4.12; C7 3.04 -0.04 4.59; H8 4.03 -0.26 4.15; H9 3.21 0.50 5.54; H10 2.56 -1.00 4.83; C11 2.86 2.14 3.34; H12 3.85 1.99 2.88; H13 3.00 2.72 4.26; H14 2.27 2.75 2.64; C15 -1.25 -0.61 2.89; H16 -0.82 -0.33 3.87; H17 -2.15 0.02 2.77; C18 -1.67 -2.08 2.93; H19 -2.03 -2.38 1.92; C20 -2.85 -2.31 3.89; H21 -3.16 -3.37 3.88; H22 -2.57 -2.05 4.92; H23 -3.71 -1.70 3.60; C24 -0.50 -3.00 3.28; H25 -0.08 -2.74 4.26; H26 -0.81 -4.06 3.30; H27 0.32 -2.92 2.54; C28 -0.58 2.48 2.18; H29 -0.30 3.54 2.33; H30 -1.64 2.37 2.44; H31 -0.01 1.94 2.95; Zr(s) -0.14 -0.20 -1.46; Al(s) -0.25 2.37 0.15; Al(s) 2.14 0.84 0.09"}}, "notes": ["Whatever has over nine atoms other than H is in a wider cell than the rest. Each energy is taken against its own cell's clean slab.", "No barrier was sought between the gas and its adsorbed state."], "run_times": ["a search for a fragment's poses with the learned potential PET-MAD (171 atoms): 2,231 s on 16 vCPUs (AMD EPYC).", "a search for a step's saddles with the learned potential PET-MAD (171 atoms): 1,971 s on 16 vCPUs (Intel Xeon).", "rev-vdW-DF2 search for a saddle and its ends in our DFT code, with the learned potential PET-MAD choosing the steps, 2 runs (171 atoms): 1,751 to 2,562 s each on 16 vCPUs (Intel Xeon).", "rev-vdW-DF2 relaxation of a slab in our DFT code (140 atoms): 65 s on 16 vCPUs (AMD EPYC).", "rev-vdW-DF2 single point on a slab in our DFT code, with a search for lower electronic states, 3 runs (140 to 171 atoms): 54 to 585 s each on 16 vCPUs (AMD EPYC).", "r²SCAN+rVV10 single point on a slab in our DFT code, with a search for lower electronic states, 2 runs (140 to 171 atoms): 241 to 318 s each on 16 vCPUs (Intel Xeon).", "optB88-vdW single point on a slab in our DFT code, with a search for lower electronic states, 2 runs (140 to 171 atoms): 77 to 87 s each on 16 vCPUs (Intel Xeon).", "RPBE single point on a slab in our DFT code, with a search for lower electronic states, 2 runs (140 to 171 atoms): 33 to 86 s each on 16 vCPUs (AMD EPYC, Intel Xeon).", "searches for saddles and their ends with a learned potential, and not DFT (171 atoms): 45 s on one shared H100.", "rev-vdW-DF2 force constants of an adsorbate by finite differences in our DFT code, 6 runs (171 atoms): 1,086 to 2,945 s each on 16 vCPUs (AMD EPYC, Intel Xeon)."]}